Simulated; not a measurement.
{"reaction": "[Mn(H₂O)₆]²⁺ + C₃H₄N₂ ⇌ [Mn(C₃H₄N₂)(H₂O)₅]²⁺ + H₂O", "what": "Binding of C₃H₄N₂, to give Mn(II) with 1 × pyrazole, at a net charge of +2", "ligand": {"name": "pyrazole", "as_a_neutral_molecule": "C₃H₄N₂", "SMILES_without_its_movable_protons,_and_with_its_donors_numbered": "c1cc[n-:1][n:2]1"}, "about": "An equilibrium in water at 25 °C and infinite dilution, of the sort that decides what wet etches, cleans and polishes dissolve and keep in solution. A complex here has one central atom, and is given in its lowest form found, with whatever number of bound waters that has. Ions and ligands are crossed to fill series, so many of these species would really precipitate, polymerise or react further, or form too slowly to be seen, and none of that is considered.", "series": ["Binding of C₃H₄N₂, to give M(II) with 1 × pyrazole, at a net charge of +2", "Binding of L, with a charge of 0, to give Mn(II) with 1 × L, at a net charge of +2", "Binding of C₃H₄N₂, to give Mn(II) with n × pyrazole, at a net charge of +2"], "method": {"solvent": "There are two models of the water, both inside a continuum. The fuller one gives each solute 12 explicit outer waters, beyond any that are bound to its centre. The other has no outer waters. The continuum has no hydrogen bonds, and hydrates small or highly charged ions too weakly, so without outer waters a reaction that neutralises charge is often too favourable by many powers of ten.", "structures": "The learned potential OrbMol-v2, with a cheap continuum and corrections from DFT, searched the number of bound waters, the donors, the protons' places, the shape and the conformation. The lowest forms were then relaxed in B3LYP-D4 by PySCF, in C-PCM water with SMD's radii, with def2-SVP on H to F, def2-TZVP on heavier atoms (less the main groups' f functions), and diffuse functions on N, chalcogens and halogens. They were ranked by their free energy in ωB97M-V, the main method, less 8 kJ/mol for each bound water, which is our estimate of its gain from outer waters. The lowest was given outer waters, as were any close second and any likely form with one or two more bound waters, which may last only among outer ones. The lowest of those was then taken, by that method and the potential's vibrations, or by DFT's own where those were in doubt. It's used in every method. The model with no outer waters uses the form from which that cluster was begun, which needn't be its own lowest. Except under its clusters, a species is described below as it is with no outer waters.", "outer_waters": "The learned potential searched about 250 arrangements of the outer waters on that form, and B3LYP-D4 relaxed the whole of the likeliest cluster in which the solute keeps its protons and ligands. Its vibrations are from one-sided differences of DFT's forces, less the potential's estimate of their anharmonic error. A solute X has the chemical potential of X(H₂O)₁₂, less that of (H₂O)₁₂ at a twelfth of the liquid's concentration. One minimum so stands for the liquid's many arrangements. Bound waters may come off as it relaxes, which leaves more than 12 outer ones, and those further ones are subtracted at water's own chemical potential. The solute's conformation isn't searched again among the waters, so it may keep an inner hydrogen bond that they would really open. A free ligand, or an ion with only water's ligands, usually has the mean of two or three independent searches. Any CCSD(T) value with outer waters is ωB97M-V's, plus what CCSD(T) changes in the reaction without them, in which each proton is for this counted as H₃O⁺ less H₂O. There is none if a species has another form among the waters.", "free_energies": "All methods share the terms for nuclear motion: a rigid rotor with B3LYP-D4's unscaled harmonic vibrations, from differences of its forces, with Grimme's free-rotor entropy for modes under about 100 cm⁻¹. Small imaginary wavenumbers, which waters' nearly free turns often give, count as real. The terms include the spin's multiplicity and the symmetry number, which for a complex and its clusters is that of its donors on the nearest ideal polyhedron, halved if it's chiral and its ligand isn't. A linear complex has the whole molecule's, if that is larger. Other forms, conformers and orbital degeneracy aren't counted. Solutes are at 1 mol/L, and water is the pure liquid.", "energies": "Final energies are single points by PySCF, in the def2-TZVPD basis with density fitting, in SMD's continuum of water at 25 °C, with SMD18's radii for Br and I and at least 2 Å for each metal. Elements past Kr have def2's scalar-relativistic core potentials, and there is no other relativity, no spin–orbit coupling and no counterpoise correction. The second continuum is C-PCM, with 1.2 times the van der Waals radii (1.32 Å for H, and at least 2.4 Å for metals) and no surface tensions. The values in a vacuum are on the same structures. There most ions with two or more negative charges don't bind their last electrons, which only the basis holds in. Open shells are unrestricted. Several fillings of the centre's open shell were tried where its levels lie close.", "water": "With outer waters, a water molecule's chemical potential is the step from (H₂O)₁₂ to (H₂O)₁₃, by the means of about 16 searches of each. Without them, it's that of one molecule in the continuum, at 55.34 mol/L.", "properties": "Charges, spins and Wiberg's bond orders are of ωB97M-V's orbitals in SMD, in intrinsic atomic orbitals that are built on the free atoms' Hartree–Fock orbitals. The frontier levels are that calculation's too, where the lowest empty one is often a diffuse state, and the dipole is about the centre of mass.", "tests": "Of 464 species that were searched again with twice the starts, 13 came out over 14 kJ/mol lower with outer waters, which is 2.5 powers of ten in a constant, and 13 as much higher. The largest fall was 25 kJ/mol. Of 925 searches of outer waters on ions that had several, 1 ended over 25 kJ/mol above their middle one, or the lower of two. Such a stray is left out, but wouldn't be noticed in a complex with a ligand, which nearly always has only one. In 189 reactions with no outer waters, ωB97M-V/def2-QZVPPD was 2.9 kJ/mol from the main method on average (4.2% of their free energies' mean size). In 189 reactions with no outer waters, ωB97M-V by Psi4 was 0.9 kJ/mol from the main method on average (1.3% of their free energies' mean size).", "runs": "The runs below include those on rival forms, whose warnings needn't apply to the forms that are used."}, "results": [{"model": "with 12 outer waters", "equation": "[Mn(H₂O)₆]²⁺ + C₃H₄N₂ ⇌ [Mn(C₃H₄N₂)(H₂O)₅]²⁺ + H₂O", "known_error": "Against 553 binding constants that were measured, or follow from measured constants, ωB97M-V's values with 12 outer waters were 2.5 powers of ten off on average (50% of their mean size), with a mean error of +1.8. The other methods' average misses were: PBE0-D3(BJ) 3.3, r²SCAN-D4 2.9, CCSD(T) 2.5 (on 131). Between like-charged cases that differ only in the ion or the ligand, the 2741 changes were off by 67% of their measured mean size, and 92% of the 1754 of a power of ten or more had the right sign. Within one oxidation state, the 2708 changes were off by 67% of their measured mean size, and 92% of the 1736 of a power of ten or more had the right sign. The check of ωB97M-V, whose marks were 2 powers of ten, 50% and 85%, was missed. For the 270 with a ligand that we class, like this one, as binding by one donor, the mean error was +0.3, with a standard deviation of 1.9. For the 78 with this case's charges, the mean error was +2.4, with a standard deviation of 1.8. For the 22 with this ion, the mean error was +1.9, with a standard deviation of 3.3. Too few have this ligand to give an error for those.", "scatter": "Independent searches of one solute's outer waters scatter by about 6 kJ/mol, which here is a standard deviation of about 1.4 in the value.", "log₁₀ K of binding": {"ωB97M-V": 2.9, "PBE0-D3(BJ)": 2.7, "r²SCAN-D4": 2.8}, "agreement": "The 3 methods agree in sign, and span 0.2, or 7% of ωB97M-V's value. They share the structures and the model of the water, whose errors aren't in that spread."}, {"model": "with no outer waters", "equation": "[Mn(H₂O)₆]²⁺ + C₃H₄N₂ ⇌ [Mn(C₃H₄N₂)(H₂O)₅]²⁺ + H₂O", "known_error": "Against 553 binding constants that were measured, or follow from measured constants, ωB97M-V's values with no outer waters were 9.3 powers of ten off on average (185% of their mean size), with a mean error of +9.3. The other methods' average misses were: PBE0-D3(BJ) 10.0, r²SCAN-D4 10.1, LC-ωPBE-D3(BJ) 10.4, CCSD(T) 9.1 (on 188). Between like-charged cases that differ only in the ion or the ligand, the 2741 changes were off by 121% of their measured mean size, and 93% of the 1754 of a power of ten or more had the right sign. Within one oxidation state, the 2708 changes were off by 120% of their measured mean size, and 93% of the 1736 of a power of ten or more had the right sign. The check of ωB97M-V, whose marks were 2 powers of ten, 50% and 85%, was missed. For the 270 with a ligand that we class, like this one, as binding by one donor, the mean error was +6.9, with a standard deviation of 5.1. For the 78 with this case's charges, the mean error was +4.3, with a standard deviation of 3.5. For the 22 with this ion, the mean error was +7.7, with a standard deviation of 5.3. Too few have this ligand to give an error for those.", "log₁₀ K of binding": {"ωB97M-V": 1.3, "PBE0-D3(BJ)": 1.9, "r²SCAN-D4": 1.3, "LC-ωPBE-D3(BJ)": 2.2}, "agreement": "The 4 methods agree in sign, and span 0.9, or 69% of ωB97M-V's value. They share the structures and the model of the water, whose errors aren't in that spread.", "in_another_continuum": {"ωB97M-V in C-PCM": 2.7}}], "free_energy's_parts_kJ_per_mol": {"ωB97M-V energy in a vacuum": -103.5, "ωB97M-V SMD solvation": 79.1, "B3LYP-D4 nuclear motion, with spin and symmetry": 17.0, "total with no outer waters": -7.4, "ωB97M-V change to the model with outer waters": -9.1, "total with 12 outer waters": -16.4}, "species": [{"species": "[Mn(H₂O)₆]²⁺", "spin": "sextet", "spins_tried": ["sextet"], "ωB97M-V_⟨S²⟩": 8.752, "coordination_number": 6, "shape": "octahedral", "bonds_to_the_centre": [{"donor": "H₂O", "B3LYP-D4_lengths_Å": [2.21, 2.212, 2.213, 2.213, 2.215, 2.215], "ωB97M-V_bond_orders": [0.15, 0.15, 0.15, 0.15, 0.15, 0.15]}], "ωB97M-V_charges_e": {"Mn": 1.48, "H₂O, on average": 0.09}, "ωB97M-V_spin_on_the_centre": 4.81, "most_positive_proton": {"on": "O", "ωB97M-V_charge_e": 0.435, "B3LYP-D4_bond_length_Å": 0.971}, "ωB97M-V_levels_eV": {"highest filled": -10.016, "lowest empty": 0.285}, "ωB97M-V_dipole_D": 3.4, "ωB97M-V_SMD_solvation_energy_kJ_per_mol": -900.8, "B3LYP-D4_zero_point_energy_kJ_per_mol": 376.2, "symmetry_number": 24, "searched": {"relaxations by the learned potential": 264, "constitutions ranked by DFT": 10, "forms that DFT began to relax": 6}, "other_forms": [{"form": "[Mn(H₂O)₇]²⁺", "spin": "sextet", "shape": "capped trigonal prismatic", "donors": {"H₂O": 7}, "free_energy_above_it_with_no_outer_waters_kJ_per_mol": {"ωB97M-V": 15.7, "PBE0-D3(BJ)": 20.6, "r²SCAN-D4": 13.2, "LC-ωPBE-D3(BJ)": 22.6}}, {"form": "[Mn(H₂O)₅]²⁺", "spin": "sextet", "shape": "trigonal bipyramidal", "donors": {"H₂O": 5}, "free_energy_above_it_with_no_outer_waters_kJ_per_mol": {"ωB97M-V": 18.7, "PBE0-D3(BJ)": 15.2, "r²SCAN-D4": 19.7, "LC-ωPBE-D3(BJ)": 13.6}}], "forms_compared_with_outer_waters": {"about": "Each is from its own search, and as DFT left it. Their free energies are by ωB97M-V and the learned potential's vibrations, and are unsure by about 10 kJ/mol. ", "forms": [{"form": "[Mn(H₂O)₆]²⁺", "spin": "sextet", "shape": "octahedral", "donors": {"H₂O": 6}, "free_energy_kJ_per_mol": 0}, {"form": "[Mn(H₂O)₇]²⁺", "spin": "sextet", "shape": "capped trigonal prismatic", "donors": {"H₂O": 7}, "free_energy_kJ_per_mol": 14}]}, "its_clusters_with_outer_waters": [{"hydrogen_bonds_given_to_the_outer_waters": 12, "hydrogen_bonds_taken_from_them": 3, "ωB97M-V_charge_on_them_e": 0.6, "B3LYP-D4_bonds_to_the_centre_Å": {"H₂O": [2.188, 2.193, 2.224, 2.242, 2.256, 2.274]}, "ωB97M-V_chemical_potential_less_that_with_no_outer_waters_kJ_per_mol": -12.7}, {"hydrogen_bonds_given_to_the_outer_waters": 12, "hydrogen_bonds_taken_from_them": 4, "ωB97M-V_charge_on_them_e": 0.56, "B3LYP-D4_bonds_to_the_centre_Å": {"H₂O": [2.191, 2.219, 2.229, 2.239, 2.254, 2.256]}, "ωB97M-V_chemical_potential_less_that_with_no_outer_waters_kJ_per_mol": -19.8}]}, {"species": "C₃H₄N₂", "spin": "singlet", "the_ligands'_movable_protons_are_on": {"ring N": 1}, "most_positive_proton": {"on": "N", "ωB97M-V_charge_e": 0.366, "B3LYP-D4_bond_length_Å": 1.018}, "ωB97M-V_most_negative_donor's_charge_e": -0.34, "ωB97M-V_levels_eV": {"highest filled": -9.419, "lowest empty": 1.356}, "ωB97M-V_dipole_D": 3.29, "ωB97M-V_SMD_solvation_energy_kJ_per_mol": -28.4, "B3LYP-D4_zero_point_energy_kJ_per_mol": 186.8, "symmetry_number": 1, "searched": {"relaxations by the learned potential": 132, "constitutions ranked by DFT": 1, "forms that DFT began to relax": 1}, "its_clusters_with_outer_waters": [{"hydrogen_bonds_given_to_the_outer_waters": 1, "hydrogen_bonds_taken_from_them": 2, "ωB97M-V_charge_on_them_e": -0.06, "ωB97M-V_chemical_potential_less_that_with_no_outer_waters_kJ_per_mol": 16.0}, {"hydrogen_bonds_given_to_the_outer_waters": 1, "hydrogen_bonds_taken_from_them": 2, "ωB97M-V_charge_on_them_e": -0.07, "ωB97M-V_chemical_potential_less_that_with_no_outer_waters_kJ_per_mol": 16.1}, {"hydrogen_bonds_given_to_the_outer_waters": 1, "hydrogen_bonds_taken_from_them": 2, "ωB97M-V_charge_on_them_e": -0.06, "ωB97M-V_chemical_potential_less_that_with_no_outer_waters_kJ_per_mol": 13.5}]}, {"species": "[Mn(C₃H₄N₂)(H₂O)₅]²⁺", "spin": "sextet", "spins_tried": ["sextet"], "ωB97M-V_⟨S²⟩": 8.752, "coordination_number": 6, "shape": "octahedral", "opposite_each_other": ["H₂O and H₂O", "H₂O and H₂O", "H₂O and ring N of C₃H₄N₂"], "bonds_to_the_centre": [{"donor": "ring N of C₃H₄N₂", "B3LYP-D4_lengths_Å": [2.186], "ωB97M-V_bond_orders": [0.21]}, {"donor": "H₂O", "B3LYP-D4_lengths_Å": [2.218, 2.224, 2.224, 2.225, 2.248], "ωB97M-V_bond_orders": [0.15, 0.15, 0.15, 0.15, 0.14]}], "ωB97M-V_charges_e": {"Mn": 1.46, "C₃H₄N₂": 0.11, "H₂O, on average": 0.09}, "ωB97M-V_spin_on_the_centre": 4.8, "the_ligands'_movable_protons_are_on": {"ring N": 1}, "most_positive_proton": {"on": "O", "ωB97M-V_charge_e": 0.435, "B3LYP-D4_bond_length_Å": 0.971}, "ωB97M-V_levels_eV": {"highest filled": -9.6, "lowest empty": 0.362}, "ωB97M-V_dipole_D": 8.92, "ωB97M-V_SMD_solvation_energy_kJ_per_mol": -819.3, "B3LYP-D4_zero_point_energy_kJ_per_mol": 504.6, "symmetry_number": 4, "searched": {"relaxations by the learned potential": 528, "constitutions ranked by DFT": 22, "forms that DFT began to relax": 10}, "other_forms": [{"form": "[Mn(C₃H₄N₂)(H₂O)₆]²⁺", "spin": "sextet", "shape": "pentagonal bipyramidal", "donors": {"ring N of C₃H₄N₂": 1, "H₂O": 6}, "the_ligands'_movable_protons_are_on": {"ring N": 1}, "free_energy_above_it_with_no_outer_waters_kJ_per_mol": {"ωB97M-V": 23.8, "PBE0-D3(BJ)": 28.5, "r²SCAN-D4": 22.3, "LC-ωPBE-D3(BJ)": 30.8}}, {"form": "[Mn(C₃H₄N₂)(H₂O)₄]²⁺", "spin": "sextet", "shape": "trigonal bipyramidal", "donors": {"ring N of C₃H₄N₂": 1, "H₂O": 4}, "the_ligands'_movable_protons_are_on": {"ring N": 1}, "free_energy_above_it_with_no_outer_waters_kJ_per_mol": {"ωB97M-V": 18.9, "PBE0-D3(BJ)": 14.7, "r²SCAN-D4": 18.6, "LC-ωPBE-D3(BJ)": 13.5}}], "B3LYP-D4_harmonic_wavenumbers_cm⁻¹": "35 39 50 60 73 76 83 90 98 100 111 116 123 129 140 152 169 184 226 263 278 280 299 300 312 322 329 338 443 477 479 484 487 607 645 698 780 890 922 935 954 1049 1061 1137 1196 1284 1391 1438 1514 1560 1568 1571 1572 1575 1577 3256 3267 3280 3562 3750 3752 3754 3755 3756 3829 3829 3831 3831 3831", "B3LYP-D4_atoms_Å": "Mn 0.000 0.000 0.000; C -0.729 2.619 -1.770; C -0.118 3.768 -2.304; C 1.211 3.683 -1.901; N 1.331 2.549 -1.184; N 0.164 1.886 -1.092; H -1.763 2.286 -1.842; H -0.578 4.553 -2.899; H 2.065 4.336 -2.070; O 0.529 -1.187 -1.805; O -2.142 -0.339 -0.463; O 2.180 0.258 0.483; O -0.013 -1.918 1.125; O -0.595 1.031 1.880; H 2.159 2.161 -0.730; H 0.879 -2.082 -1.670; H 1.121 -0.770 -2.451; H -2.775 0.298 -0.095; H -2.377 -0.423 -1.402; H 2.425 0.391 1.413; H 2.799 -0.408 0.142; H 0.599 -2.002 1.874; H -0.873 -2.224 1.458; H -0.323 1.957 1.988; H -0.380 0.597 2.721", "its_clusters_with_outer_waters": [{"hydrogen_bonds_given_to_the_outer_waters": 10, "hydrogen_bonds_taken_from_them": 3, "ωB97M-V_charge_on_them_e": 0.51, "B3LYP-D4_bonds_to_the_centre_Å": {"ring N of C₃H₄N₂": [2.199], "H₂O": [2.204, 2.212, 2.229, 2.267, 2.269]}, "ωB97M-V_chemical_potential_less_that_with_no_outer_waters_kJ_per_mol": -19.2}], "the_first_cluster's_B3LYP-D4_atoms_Å": "Mn 0.000 0.000 0.000; C -0.305 2.765 -1.731; C 0.441 3.922 -2.030; C 1.642 3.755 -1.347; N 1.565 2.572 -0.705; N 0.392 1.956 -0.925; H -1.304 2.481 -2.058; H 0.149 4.762 -2.656; H 2.529 4.380 -1.272; O 0.816 -1.028 -1.801; O -2.049 -0.165 -0.817; O 2.066 0.236 0.902; O -0.251 -1.876 1.129; O -0.821 1.005 1.861; H 2.251 2.110 -0.107; H 1.411 -1.807 -1.679; H 1.255 -0.429 -2.457; H -2.677 -0.265 -0.058; H -2.132 -0.965 -1.380; H 1.926 0.339 1.870; H 2.623 -0.577 0.817; H 0.470 -2.082 1.784; H -1.087 -2.036 1.630; H -0.830 1.994 1.815; H -0.219 0.765 2.602; O -0.351 -4.051 -0.512; H -0.877 -3.717 -1.270; H -0.288 -3.256 0.076; O -2.475 -2.712 2.526; H -2.286 -3.646 2.265; H -2.340 -2.680 3.486; O -1.573 -5.156 1.667; H -2.093 -5.966 1.554; H -1.220 -4.920 0.774; O 1.651 -2.516 2.914; H 1.368 -3.447 3.098; H 2.397 -2.550 2.274; O -1.527 -2.359 -2.432; H -0.659 -1.891 -2.440; H -1.788 -2.458 -3.360; O -0.930 3.731 1.682; H -0.744 4.043 0.782; H -0.275 4.183 2.236; O 0.608 -5.002 3.385; H -0.158 -5.130 2.777; H 1.194 -5.754 3.214; O 3.405 -2.158 0.816; H 4.370 -2.237 0.786; H 3.060 -2.663 0.038; O -3.343 -0.201 1.581; H -3.191 -1.115 1.897; H -2.528 0.277 1.851; O 2.171 -3.353 -1.290; H 2.586 -3.883 -1.986; H 1.319 -3.802 -1.058; O 1.962 0.633 -3.633; H 2.904 0.787 -3.463; H 1.562 1.517 -3.601; O 1.175 0.110 3.544; H 1.324 -0.864 3.530; H 1.534 0.433 4.384"}], "run_times": ["a search by a learned potential (OrbMol-v2, with a cheap continuum), with single points by B3LYP-D4 in C-PCM water in PySCF, 4 runs (3 to 28 atoms): 18 to 483 s each on 8 vCPUs (AMD EPYC, Intel Xeon).", "relaxation of the likeliest forms by B3LYP-D4 in C-PCM water, in PySCF, 3 runs (19 to 22 atoms): 198 to 803 s each on 8 vCPUs (AMD EPYC, Intel Xeon).", "a search by a learned potential (OrbMol-v2, with a cheap continuum), with single points and forces by B3LYP-D4 in C-PCM water in PySCF, 3 runs (22 to 28 atoms): 303 to 985 s each on 8 vCPUs (AMD EPYC, Intel Xeon).", "relaxation of the likeliest forms by B3LYP-D4 in C-PCM water, in PySCF, 2 runs (3 to 9 atoms): 17 to 26 s each on 4 vCPUs (AMD EPYC).", "vibrations by B3LYP-D4 in C-PCM water, in PySCF, 2 runs (3 to 9 atoms): 5 to 80 s each on 4 vCPUs (AMD EPYC, Intel Xeon).", "def2-TZVPD single points in PySCF, in four functionals in SMD water, and in ωB97M-V also in C-PCM and a vacuum, 10 runs (3 to 28 atoms): 11 to 1,258 s each on 4 vCPUs (AMD EPYC, Intel Xeon).", "vibrations by B3LYP-D4 in C-PCM water, in PySCF, 6 runs (16 to 28 atoms): 174 to 1,201 s each on 16 vCPUs (AMD EPYC, Intel Xeon).", "a search of outer waters by a learned potential (OrbMol-v2, with a cheap continuum), 8 runs (45 to 61 atoms): 606 to 1,623 s each on 32 vCPUs (AMD EPYC, Intel Xeon).", "relaxation with outer waters by B3LYP-D4 in C-PCM water, in PySCF, 7 runs (45 to 58 atoms): 387 to 1,452 s each on 16 vCPUs (AMD EPYC, Intel Xeon).", "def2-TZVPD single points in PySCF, in three functionals in SMD water, 5 runs (45 to 55 atoms): 629 to 1,376 s each on 16 vCPUs (AMD EPYC, Intel Xeon).", "def2-TZVPD single points in PySCF, in three functionals in SMD water, 3 runs (58 to 61 atoms): 956 to 1,044 s each on 32 vCPUs (AMD EPYC, Intel Xeon).", "vibrations with outer waters by B3LYP-D4 in C-PCM water, in PySCF, 14 runs (45 to 61 atoms): 1,292 to 2,565 s each on 32 vCPUs (AMD EPYC, Intel Xeon).", "relaxation of the likeliest forms by B3LYP-D4 in C-PCM water, in PySCF (28 atoms): 1,030 s on 16 vCPUs (AMD EPYC).", "relaxation with outer waters by B3LYP-D4 in C-PCM water, in PySCF (61 atoms): 1,197 s on 32 vCPUs (Intel Xeon)."]}